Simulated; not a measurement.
{"formula": "KCu2MoBr8", "space_group": "P-1", "property": "refractive index and optical absorption", "method": {"name": "r²SCAN+U+rVV10 by independent particles, moved to HSE06's gap, without excitons, local fields, phonons or spin–orbit coupling", "program": "dft", "known_error": "We have no test on magnets, and in our tests on 54 other crystals with direct gaps over 1.2 eV, it missed the refractive index measured below the gap by 3% on average."}, "notes": ["In a magnet one shift for all transitions is crude, and those within an ion's own shell, which colour many such crystals, are missing.", "The onsets share the error of HSE06's gap. In our tests on 44 magnetic insulators of 3d metals, HSE06 missed the measured gap, mostly an edge of absorption, by 0.7 eV on average, and was usually too wide.", "The remaining notes are on the crystal's structure and ground state.", "r²SCAN binds monovalent Cu in halides too weakly against divalent Cu and the metal, by 0.3 to 0.5 eV for each Cu atom in our tests against measurement. So it makes the real CuCl, CuBr and CuI unstable, and halides with less Cu too stable.", "r²SCAN+U+rVV10 can choose the wrong magnetic order, or give one to a crystal that really has none."], "caution": "The crystal's structure or ground state is in some doubt; see the notes after the results.", "structure": {"cell": {"a": 6.344, "b": 6.775, "c": 8.92, "alpha": 70.23, "beta": 79.91, "gamma": 83.48}, "sites": [["K", "1a", 0, 0, 0], ["Cu", "2i", 0.5645, 0.505, 0.7936], ["Mo", "1g", 0, 0.5, 0.5], ["Br", "2i", 0.1411, 0.4935, 0.7627], ["Br", "2i", 0.2763, 0.7701, 0.3178], ["Br", "2i", 0.2997, 0.2216, 0.4522], ["Br", "2i", 0.4859, 0.7594, 0.938]], "relaxed_in": "r²SCAN+U+rVV10 (U = 2.7 eV on Mo)", "starting_structure": "a calculated one from the Alexandria database"}, "values": {"refractive_index_at_long_wavelengths": 2.15, "electronic_permittivity": 4.64, "refractive_index_at_589_nm": 2.09, "refractive_index_at_589_nm_by_polarisation": {"at 24° from b": 1.79, "at 26° from a": 1.99, "at 42° from c": 2.44}, "birefringence_at_long_wavelengths": 0.411, "birefringence_at_589_nm": 0.656, "abbe_number": null, "onset_of_direct_absorption_at_1_per_μm_eV": 1.35, "onset_above_band_gap_eV": 0.05, "onset_of_direct_absorption_at_10_per_μm_eV": 1.66, "direct_absorption_at_589_nm_per_μm": 5.2, "efficiency_of_an_ideal_solar_cell_0.5_μm_thick_by_direct_absorption_percent": 31.6}, "ground_state": {"method": "r²SCAN+U+rVV10", "program": "dft", "energy_above_hull_meV_per_atom": 43, "magnetic_order": "antiferromagnetic"}, "notes_on_the_results": {"notes": ["Every transition is moved up by 0.62 eV, which makes the least direct gap 1.32 eV, as in HSE06. That is also its band gap, to within 0.02 eV.", "The transition across r²SCAN+U+rVV10's least direct gap is weak: its Kane energy 2|p|²/m is 0.03 eV, as a mean over polarisations. No transition at that point up to 3.0 eV higher has a mean Kane energy of 1 eV.", "Some polarisation reaches 1 per μm at 1.32 eV, and at 1.65 eV all of them do, a spread of 0.33 eV. The first polarisation lies at 20° from b and the last at 20° from a, 88° apart.", "Up to 8 eV, the mean ε₂, smoothed by 0.1 eV, has 6 peaks, of which the lowest in energy and the most prominent are 2.4 at 1.7 eV, 1.8 at 2.4 eV, 2.8 at 5.0 eV and 2.8 at 6.0 eV.", "Light of 589 nm lies above the direct gap, so the index there is the real part of a complex one, which we haven't tested and which can change fast with the wavelength. The mean index doesn't rise from 656 nm to 486, where it is 2.04 and 1.98, so it has no Abbe number.", "Sunlight (AM1.5G) offers 35.8 mA/cm² above the band gap of 1.30 eV, of which a film 500 nm thick on a mirror, with no reflection at its front, absorbs 34.2. With only the radiative loss of a perfect absorber with that gap, a film's efficiency would be 31.6%.", "The remaining notes are on the crystal's structure and ground state.", "The crystal's relaxation moved far from the starting structure.", "The gap in r²SCAN+U+rVV10 may be too narrow, but a U on Mo or W can also open a gap in a crystal that is really a metal."]}, "run_times": {"this_property": ["HSE06 single point with band energies (24 atoms, 12 k-points, bands at 7 k-points, spin-polarised): 62 s on 32 vCPUs (Intel Xeon).", "r²SCAN+U+rVV10 single point with independent-particle optics (24 atoms, 72 k-points, 252 bands, k·p interpolation between the k-points, spin-polarised): 2.4 min on 16 vCPUs (AMD EPYC).", "r²SCAN+U+rVV10 single point with independent-particle optics (24 atoms, 72 k-points, 1 k-point for the optics, 48 empty bands, spin-polarised): 3.1 min on 16 vCPUs (Intel Xeon).", "Together these used 2.0 vCPU-hours."]}}